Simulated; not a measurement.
{"material": "amorphous Si₆₀N₂₁B₁₁H₈ at 2.279 g/cm³", "family": "covalent amorphous films", "design": {"base": "Si", "second": "N", "second_percent": 21, "third": "H", "third_percent": 8, "fourth": "B", "fourth_percent": 11, "packing": 91}, "nominal_atomic_percent": {"B": 11.0, "H": 8.0, "N": 21.0, "Si": 60.0}, "method": "One cell of this glass, which learned potentials quenched from the melt and DFT then relaxed. One cell's values scatter about the glass's. Springs hindered gas molecules from forming while it was hot, and where there is Si they also hinder any O from bonding to C or H. The density is an input. So fast a quench leaves far more dangling bonds than a real film has, and the composition may really crystallise or unmix. VASP then calculated the cells in r²SCAN+rVV10 at one k-point, without spin. A cell counts as relaxed if no force is over 0.15 eV/Å. A learned potential proposes how the ions follow a strain or a field, and directions in which it slides are pinned. That can leave one cell's modulus a fifth too high. The moduli are Voigt's averages, an upper bound. Neighbours are counted within 0.4 Å of the sum of their covalent radii but not across four-membered rings, and their means are over the atoms other than hydrogen. The mean bond length averages each kind of bond's median, and leaves out bonds to hydrogen. The formation energy is from the elements' crystals and molecules, whose runs had their own cutoff and k-meshes, with no correction. The electrons' responses are plain r²SCAN's. The spectrum is of independent electrons on a finer mesh, with the empty bands raised by HSE06's shift. The index is at 633 nm, from ε∞ in a finite field, with that spectrum's dispersion. A defect's absorption can pull a cell's index below √ε∞.", "check_against_measurements": {"summary": "Against measurements on deposited films, at their measured densities, this method's mean error, and its root-mean-square error in a change, were: Young's modulus 15% high and 31% (9 cases, and 4 with no value); index 31% high and 76% (10 cases, and 7 with no value); dielectric constant κ 4% low and 23% (13 cases, and 1 with no value). Over amorphous materials of all sorts, they were 1% high and 2% for 50 bond lengths, and 1% high and 13% for 53 coordination numbers. The index did no better than predicting no change. No formation energy or thermal conductivity was compared.", "properties": {"Young's modulus": {"bar": "missed, with an error in a change of 31%, against a bar of 22% and 143% for predicting no change", "least_change_taken_as_resolved": "37%"}, "dielectric constant κ": {"bar": "missed, with an error in a change of 23%, against a bar of 15% and 40% for predicting no change", "least_change_taken_as_resolved": "27%"}, "mean bond length": {"bar": "missed, with an error in a change of 2.7% among films, against a bar of 2% and 22% for predicting no change", "least_change_taken_as_resolved": "4%"}, "mean coordination number": {"bar": "missed, with an error in a change of 13% (15% among films), against a bar of 10% and 69% for predicting no change", "least_change_taken_as_resolved": "17%"}}, "failed": {"refractive index": "an error in a change of 76%, against a bar of 3.5% and 18% for predicting no change"}}, "caution": "Some of these results are doubtful; see the notes after them.", "atoms_in_the_cell": {"B": 11, "H": 9, "N": 22, "Si": 63}, "density_g_per_cm3": 2.279, "youngs_modulus_gpa": 117.727, "mean_coordination": 3.719, "mean_bond_length_angstrom": 2.081, "formation_energy_ev_per_atom": -0.165, "pressure_gpa": -2.203, "bulk_modulus_gpa": 73.182, "shear_modulus_gpa": 47.783, "hse06_gap_between_levels_at_gamma_ev": 0.508, "failures": ["It gave no response to a field. Its gap in r²SCAN is under 0.25 eV, which is too narrow for a finite field."], "structure_from_the_learned_potential": {"cubic_cell_side_angstrom": 11.713, "positions_angstrom": {"B": [[6.699, 5.409, 7.903], [6.107, 1.924, 5.295], [4.319, 6.246, 7.485], [5.306, 3.913, 9.67], [5.178, 0.85, 4.293], [11.084, 8.189, 2.969], [5.62, 0.867, 8.085], [10.699, 5.711, 5.804], [8.975, 4.379, 7.141], [3.45, 0.514, 7.189], [0.54, 9.115, 2.066]], "H": [[5.771, 1.966, 6.467], [5.282, 8.85, 6.557], [5.862, 11.591, 7.456], [5.108, 11.396, 4.608], [7.337, 6.919, 5.209], [2.592, 8.428, 9.072], [5.521, 4.729, 5.983], [3.999, 11.357, 6.58], [4.208, 6.57, 4.476]], "N": [[5.747, 6.495, 7.655], [4.105, 1.196, 11.052], [7.816, 8.329, 7.27], [3.366, 6.008, 8.551], [9.917, 6.965, 5.725], [0.42, 5.689, 5.624], [9.431, 0.545, 8.859], [0.969, 2.399, 0.322], [6.336, 4.244, 8.696], [9.985, 4.454, 6.078], [1.766, 1.948, 9.306], [4.199, 1.115, 8.267], [8.026, 5.49, 7.291], [1.293, 4.504, 9.924], [6.778, 1.428, 8.774], [3.926, 3.606, 9.526], [11.32, 1.896, 7.326], [10.777, 2.714, 10.048], [8.879, 3.2, 7.994], [8.064, 3.228, 10.647], [2.145, 0.893, 6.742], [1.942, 3.734, 7.262]], "Si": [[0.56, 9.202, 6.306], [11.396, 7.966, 10.226], [8.248, 1.62, 5.209], [10.142, 10.93, 7.872], [11.498, 0.306, 4.167], [5.886, 3.899, 4.797], [7.744, 4.562, 3.575], [1.332, 7.197, 5.53], [7.795, 11.694, 8.989], [9.994, 6.939, 1.71], [9.513, 3.513, 4.663], [8.63, 9.923, 1.146], [1.923, 0.195, 5.118], [6.461, 5.942, 0.5], [3.368, 11.388, 11.526], [0.762, 2.905, 10.382], [9.382, 8.123, 11.443], [4.86, 8.74, 1.999], [7.179, 11.19, 11.329], [10.138, 2.119, 8.554], [10.711, 10.293, 2.518], [11.03, 2.407, 3.221], [2.589, 4.487, 8.753], [7.516, 2.993, 8.999], [1.301, 2.114, 7.592], [8.381, 9.996, 4.53], [6.124, 8.206, 7.602], [5.485, 8.485, 9.807], [3.304, 1.356, 3.637], [2.694, 9.573, 2.907], [10.396, 8.487, 4.88], [6.064, 0.953, 2.499], [7.804, 6.513, 2.356], [6.431, 3.228, 2.103], [4.4, 6.444, 1.508], [7.315, 7.368, 10.689], [0.248, 9.709, 8.669], [2.531, 6.957, 0.105], [9.889, 1.389, 1.458], [9.653, 3.116, 11.366], [2.42, 3.549, 3.476], [7.183, 8.778, 2.796], [6.522, 3.571, 11.447], [4.51, 4.471, 2.911], [8.294, 6.934, 6.331], [2.653, 9.708, 5.278], [10.426, 0.763, 6.168], [0.696, 5.846, 10.873], [3.504, 1.927, 9.616], [8.315, 0.402, 3.129], [3.433, 6.304, 5.712], [2.37, 0.001, 1.935], [3.43, 7.349, 9.713], [1.258, 10.859, 10.641], [5.677, 1.298, 0.157], [5.178, 9.904, 11.626], [1.115, 8.864, 0.199], [8.181, 10.037, 6.997], [1.817, 4.577, 5.699], [1.374, 7.589, 3.163], [0.76, 3.479, 1.742], [10.919, 4.986, 0.755], [0.437, 0.701, 0.676]]}}, "structure_relaxed_by_dft": {"cubic_cell_side_angstrom": 11.713, "positions_angstrom": {"B": [[6.695, 5.425, 7.918], [6.101, 1.953, 5.356], [4.299, 6.259, 7.444], [5.316, 3.921, 9.682], [5.18, 0.861, 4.342], [11.054, 8.141, 2.948], [5.606, 0.886, 8.042], [10.685, 5.708, 5.778], [8.964, 4.394, 7.154], [3.401, 0.417, 7.297], [0.55, 9.082, 2.034]], "H": [[5.745, 2.005, 6.532], [5.221, 8.843, 6.547], [5.839, 11.639, 7.363], [5.022, 11.411, 4.674], [7.322, 6.84, 5.181], [2.613, 8.461, 9.1], [5.765, 4.898, 5.902], [3.842, 11.128, 6.795], [4.233, 6.6, 4.437]], "N": [[5.733, 6.502, 7.648], [4.145, 1.259, 11.12], [7.786, 8.351, 7.222], [3.365, 6.028, 8.532], [9.904, 6.974, 5.717], [0.407, 5.669, 5.602], [9.462, 0.55, 8.844], [0.988, 2.417, 0.335], [6.33, 4.255, 8.704], [9.949, 4.462, 6.055], [1.781, 1.961, 9.325], [4.192, 1.064, 8.319], [8.039, 5.521, 7.335], [1.307, 4.506, 9.931], [6.772, 1.424, 8.77], [3.936, 3.616, 9.533], [11.34, 1.932, 7.319], [10.792, 2.715, 10.052], [8.88, 3.21, 8.0], [8.077, 3.226, 10.658], [2.158, 0.921, 6.783], [1.958, 3.767, 7.26]], "Si": [[0.501, 9.089, 6.359], [11.39, 7.928, 10.189], [8.259, 1.592, 5.258], [10.198, 10.937, 7.87], [11.517, 0.282, 4.158], [5.946, 3.924, 4.797], [7.794, 4.464, 3.488], [1.301, 7.184, 5.395], [7.812, 0.0, 8.957], [9.973, 6.89, 1.713], [9.539, 3.458, 4.661], [8.592, 9.861, 1.123], [1.943, 0.418, 5.119], [6.474, 5.925, 0.51], [3.406, 11.427, 11.556], [0.775, 2.908, 10.394], [9.415, 8.074, 11.436], [4.859, 8.722, 1.973], [7.236, 11.222, 11.302], [10.15, 2.136, 8.551], [10.679, 10.215, 2.564], [11.033, 2.392, 3.186], [2.607, 4.502, 8.756], [7.507, 2.992, 9.005], [1.321, 2.158, 7.617], [8.38, 9.977, 4.537], [6.1, 8.215, 7.574], [5.483, 8.501, 9.78], [3.349, 1.425, 3.623], [2.629, 9.511, 2.822], [10.354, 8.495, 4.863], [6.082, 0.885, 2.56], [7.791, 6.479, 2.375], [6.345, 3.164, 2.093], [4.415, 6.422, 1.489], [7.302, 7.439, 10.75], [0.257, 9.705, 8.698], [2.551, 6.947, 0.107], [9.897, 1.349, 1.447], [9.665, 3.082, 11.372], [2.447, 3.597, 3.452], [7.168, 8.75, 2.802], [6.541, 3.634, 11.445], [4.526, 4.497, 2.95], [8.274, 6.926, 6.317], [2.255, 9.916, 5.085], [10.476, 0.76, 6.173], [0.705, 5.834, 10.881], [3.525, 1.94, 9.649], [8.348, 0.428, 3.16], [3.44, 6.362, 5.669], [2.405, 0.019, 1.97], [3.43, 7.349, 9.71], [1.318, 10.856, 10.667], [5.712, 1.268, 0.241], [5.227, 9.93, 11.62], [1.094, 8.829, 0.155], [8.22, 10.05, 7.017], [1.825, 4.59, 5.689], [1.311, 7.428, 3.026], [0.783, 3.49, 1.769], [10.917, 4.954, 0.778], [0.485, 0.715, 0.685]]}}, "notes_on_the_results": {"known_limit": "A later test found that the cells of amorphous Si₆₀N₂₁B₁₁H₈ at 2.279 g/cm³ (a packing of 91) have partly unmixed. On average, Si is 86% of the atoms in a cell's richer half and 41% in the other, where a random mix would give about 68% and 52%. The means over the cells may therefore depend on their size, and needn't be a uniform film's. "}, "run_times": ["melt and quenches on learned NEPs in LAMMPS, and an anneal on PET-MAD-S 1.6, 6 runs (105 to 109 atoms): 5,596 to 5,968 s each on 4 vCPUs (AMD EPYC).", "r²SCAN+rVV10 relaxation in VASP, 6 runs (105 to 109 atoms): 593 to 974 s each on 16 vCPUs (AMD EPYC, Intel Xeon).", "r²SCAN response to a field in VASP, with no result, 3 runs: 46 to 98 s each on 16 vCPUs (AMD EPYC, Intel Xeon).", "r²SCAN+rVV10 elastic constants in VASP, 6 runs (105 to 109 atoms): 882 to 1,234 s each on 16 vCPUs (AMD EPYC, Intel Xeon).", "HSE06 levels in VASP, 4 runs (105 atoms): 97 to 126 s each on 16 vCPUs (AMD EPYC, Intel Xeon).", "r²SCAN optical spectrum in VASP, 4 runs (105 atoms): 364 to 528 s each on 16 vCPUs (AMD EPYC, Intel Xeon).", "r²SCAN response to a field in VASP (105 atoms): 2,086 s on 16 vCPUs (AMD EPYC).", "r²SCAN+rVV10 force constants in VASP (105 atoms): 891 s on 16 vCPUs (AMD EPYC)."]}